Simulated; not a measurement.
{"formula": "Ca2MnAlO6", "space_group": "P2_1/c", "property": "Bader charges", "method": {"name": "r²SCAN+U (U = 1.7 eV on Mn), with Bader's analysis of the density", "program": "our DFT code", "known_error": "In our tests on over 100 crystals, our DFT code's and VASP's mean charges of an element differed by 0.01 e in the median, and by about 0.3 e at most, in perchlorates, where our DFT code's match a calculation with all the electrons."}, "notes": ["A Bader charge is not an oxidation state: in a salt it's usually smaller, and in an alloy it also counts how the atoms share the space.", "Our own script averages the atoms' charges, and gives any maximum of the density on a bond between two like atoms of a non-metal or metalloid to those atoms.", "Electrons between the atoms, as in an electride, count as an atom's unless the density has a maximum there.", "The remaining notes are on the crystal's structure and ground state.", "r²SCAN+U can choose the wrong magnetic order, or give one to a crystal that really has none."], "caution": "The crystal's structure or ground state is in some doubt; see the notes after the results.", "values": {"mean_charges_e": {"Ca": 1.62, "Mn": 2.04, "Al": 2.6, "O": -1.31}, "mean_basin_volumes_Å3": {"Ca": 11.1, "Mn": 6.3, "Al": 3.0, "O": 11.9}}, "structure": {"cell": {"a": 5.263, "b": 5.261, "c": 9.117, "beta": 125.25}, "sites": [["Ca", "4e", 0.2528, 0.017, 0.7501], ["Mn", "2a", 0, 0, 0], ["Al", "2d", 0.5, 0, 0.5], ["O", "4e", 0.2045, 0.0053, 0.25], ["O", "4e", 0.2488, 0.7259, 0.0233], ["O", "4e", 0.2977, 0.226, 0.0234]], "relaxed_in": "r²SCAN+U (U = 1.7 eV on Mn)", "starting_structure": "a calculated one from the Alexandria database"}, "ground_state": {"method": "r²SCAN+U", "program": "our DFT code", "energy_above_hull_meV_per_atom": 60, "magnetic_order": "ferromagnetic"}, "notes_on_the_results": {"notes": ["The remaining notes are on the crystal's structure and ground state.", "The crystal comes out as a metal with its U, which suits insulators: a U favours moments, and an order of charges or orbitals that would open a gap can be missed."]}, "run_times": {"this_property": ["Our DFT code, r²SCAN+U single point with Bader charges (20 atoms, 480 k-points, spin-polarised): 62 s on 16 vCPUs (AMD EPYC)."]}}